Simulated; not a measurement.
{"formula": "C11H10N2O4", "space_group": "P-1", "property": "spin–orbit splittings at the band edges", "method": {"name": "r²SCAN with spin–orbit coupling", "program": "dft", "known_error": "In our tests on 11 semiconductors with no atom heavier than tellurium, r²SCAN's split-off energies were typically 5% under the measured ones (in Carrier and Wei, arXiv:cond-mat/0403409), while its gaps are usually too narrow, and its spin splittings have had only one test against measurement (Sakano et al., arXiv:1205.3005)."}, "notes": ["The bands, and so the gap, were made self-consistent with spin–orbit coupling, with no atom moved.", "The crystal has an inversion, which with time reversal keeps every level twofold, so no band's spins are split.", "Coordinates of k are in the reciprocal axes of the conventional cell.", "The remaining notes are on the crystal's structure and ground state.", "In a crystal of molecules, the gap in r²SCAN+rVV10 was typically 35 to 45% narrower than by G₀W₀ in our tests."], "values": {"r²SCAN_gap_without_the_coupling_eV": 3.22, "r²SCAN_gap_with_the_coupling_eV": 3.22, "valence_top_at": "zone-boundary point k = (0, 0.5, 0.5)", "conduction_bottom_at": "Γ", "valence_spin_splitting_meV": 0, "valence_spin_splitting_coefficient_α_eV_Å": 0, "conduction_spin_splitting_meV": 0, "conduction_spin_splitting_coefficient_α_eV_Å": 0}, "structure": {"cell": {"a": 5.523, "b": 9.238, "c": 11.451, "alpha": 67.86, "beta": 77.38, "gamma": 74.19}, "sites": [["C", "2i", 0.0281, 0.1963, 0.082], ["C", "2i", 0.1161, 0.6618, 0.91], ["C", "2i", 0.1799, 0.2568, 0.2178], ["C", "2i", 0.2493, 0.3488, 0.3826], ["C", "2i", 0.2958, 0.8748, 0.5826], ["C", "2i", 0.3308, 0.2469, 0.3105], ["C", "2i", 0.3593, 0.2344, 0.8109], ["C", "2i", 0.3962, 0.3389, 0.4705], ["C", "2i", 0.3751, 0.7725, 0.5119], ["C", "2i", 0.4146, 0.7084, 0.1769], ["C", "2i", 0.4406, 0.866, 0.6706], ["H", "2i", 0.0163, 0.1255, 0.0282], ["H", "2i", 0.0868, 0.5233, 0.8033], ["H", "2i", 0.0716, 0.4356, 0.37], ["H", "2i", 0.0515, 0.7301, 0.223], ["H", "2i", 0.1201, 0.9636, 0.5693], ["H", "2i", 0.2772, 0.5845, 0.9558], ["H", "2i", 0.2618, 0.7803, 0.4425], ["H", "2i", 0.3307, 0.4175, 0.5264], ["H", "2i", 0.3548, 0.0473, 0.1693], ["H", "2i", 0.3747, 0.9468, 0.7246], ["O", "2i", 0.1654, 0.3423, 0.7767], ["O", "2i", 0.1981, 0.7754, 0.2287], ["O", "2i", 0.3765, 0.0885, 0.8393], ["O", "2i", 0.4417, 0.6138, 0.1223], ["N", "2i", 0.0191, 0.6269, 0.8258], ["N", "2i", 0.2094, 0.1483, 0.1612]], "relaxed_in": "r²SCAN+rVV10", "starting_structure": "a measured one from the Crystallography Open Database"}, "ground_state": {"method": "r²SCAN+rVV10", "program": "dft", "energy_above_hull_meV_per_atom": 190, "magnetic_order": "none"}, "notes_on_the_results": {"notes": ["Without the coupling, neither edge is a threefold level that lies clear of the other bands, so no split-off energy is given.", "The remaining notes are on the crystal's structure and ground state.", "Its volume ends 7% smaller than in the measured structure from which it began. The calculation leaves out thermal and zero-point expansion."]}, "run_times": {"this_property": ["r²SCAN single point, 2 runs (54 atoms): 5 s (24 k-points) and 12 s (80 k-points) on 16 vCPUs (AMD EPYC).", "r²SCAN single point with band energies, 2 runs (54 atoms, 24 k-points): 8 s (bands at 30 k-points) and 17 s (bands at 109 k-points) on 16 vCPUs (AMD EPYC).", "r²SCAN+SOC single point with band energies (54 atoms, 24 k-points, with a search for the band edges over many further k-points): 14 s on 16 vCPUs (AMD EPYC).", "Together these used 15 vCPU-minutes."]}}